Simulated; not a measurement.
{"formula": "HfPS", "space_group": "Immm", "property": "relaxed structure and formation energy", "method": {"name": "r²SCAN", "program": "dft", "known_error": "On compounds other than oxides and halides in our tests, it missed measured formation enthalpies by 0.06 eV per atom and volumes by 1.6% on average. Its competing phases and elements may have used one too. Put on one zero, their energies agreed within 0.13 meV per atom in nine of ten, but about one magnetic run in fifty ended in another state."}, "notes": ["A learned potential took the relaxation's first steps, and DFT finished it. No distortion of lower symmetry was looked for, except any that an order of spins or orbitals brings, so the crystal may be unstable against one.", "The values with spin–orbit coupling rest on a further run, with no atom moved. All the others leave it out.", "The hull is built from a list of measured and predicted phases of these elements, in the same method. Most of those were relaxed by a learned potential and then loosely by DFT, which in a few left the potential's cell as it was.", "In our tests the cohesive energies of 22 transition metals missed by 0.4 eV per atom on average, and a compound carries its elements' errors in proportion.", "The states at the Fermi level are averaged over about 0.1 eV.", "The formation energy is relative to hcp Hf, black P (measured enthalpies usually start from red P or else from white P, which lies higher) and orthorhombic S₈.", "Our list of phases has no other structure of this formula, so none was compared."], "structure": {"cell": {"a": 3.542, "b": 4.881, "c": 12.261}, "sites": [["Hf", "4i", 0, 0, 0.3665], ["P", "4g", 0, 0.2281, 0], ["S", "4j", 0.5, 0, 0.2134]], "relaxed_in": "r²SCAN", "before_relaxation": {"source": "a calculated one from the Alexandria database", "space_group": "Immm", "cell": {"a": 3.524, "b": 4.893, "c": 12.285}, "sites": [["Hf", "4i", 0, 0, 0.3665], ["P", "4g", 0, 0.2286, 0], ["S", "4j", 0.5, 0, 0.2119]]}}, "values": {"formation_energy_eV_per_atom": -1.426, "energy_above_hull_meV_per_atom": 0, "cohesive_energy_eV_per_atom": 5.66, "band_gap_eV": 0.0, "states_at_fermi_level_per_eV_per_atom": 0.15, "unenhanced_sommerfeld_coefficient_mJ_per_K2_per_mol_of_atoms": 0.34, "density_g_per_cm3": 7.57, "volume_Å3_per_atom": 17.67, "magnetic_order": "none", "formation_energy_with_spin_orbit_eV_per_atom": -1.423, "band_gap_with_spin_orbit_eV": 0.0, "states_at_fermi_level_with_spin_orbit_per_eV_per_atom": 0.14, "dimensions_of_bonding": 3, "is_polar": false, "nearest_neighbours_Å": {"P–P": 2.23, "Hf–S": 2.58}, "neighbours": {"Hf": "4 S (2 at 2.58 and 2 at 2.63 Å), 4 P at 2.75 Å and 1 Hf at 3.27 Å", "P": "2 P at 2.23 and 2.65 Å and 4 Hf at 2.75 Å", "S": "4 Hf (2 at 2.58 and 2 at 2.63 Å)"}, "lowest_mixture_of_other_formulas": [{"formula": "HfS2", "space_group": "P-3m1", "share_of_atoms": 0.5, "formation_energy_eV_per_atom": -1.804, "structure_is_from": "the Materials Project"}, {"formula": "HfP2", "space_group": "I4/mcm", "share_of_atoms": 0.5, "formation_energy_eV_per_atom": -1.018, "structure_is_from": "Alexandria"}], "energy_above_that_mixture_meV_per_atom": -15}, "notes_on_the_results": {"notes": ["Through its 4 P and 4 S, Hf shares faces with 3 Hf, edges with 6 Hf, and corners with 2 Hf.", "The relaxed crystal is itself among the listed phases, one from Alexandria.", "No lower state came from starting with parallel spins.", "It has no gap, as the valence and conduction bands overlap, by at least 0.33 eV.", "With spin–orbit coupling it has no gap, as the valence and conduction bands overlap by at least 0.28 eV. Without it there is none, as they overlap by at least 0.33 eV. The two overlaps come from different k-points, so a change in them needn't all be the coupling's."]}, "run_times": {"relaxation_and_ground_state": ["The learned potential PET-MAD, first guess at the structure, which DFT may not use (6 atoms): 13 s on 4 vCPUs (AMD EPYC).", "r²SCAN single point, 5 runs (6 atoms): from 6 s (320 k-points, spin-polarised, light settings) to 11 s (96 k-points, spin-polarised) on 4 vCPUs, summing to 43 s.", "r²SCAN relaxation (6 atoms, 432 k-points, 7 steps): 12 s on 4 vCPUs (AMD EPYC 9R45).", "r²SCAN single point with band energies, 4 runs (6 atoms, 480 k-points): from 8 s (bands at 65 k-points) to 25 s (bands at 306 k-points) on 4 vCPUs, summing to 66 s.", "r²SCAN single point with density of states (6 atoms, 243 k-points, 1,944-point k-mesh for the density of states): 7 s on 4 vCPUs (AMD EPYC 9R45).", "r²SCAN+SOC single point with density of states (6 atoms, 243 k-points, 1,944-point k-mesh for the density of states): 46 s on 4 vCPUs (Intel Xeon 6975P-C).", "r²SCAN+SOC single point with band energies (6 atoms, 243 k-points, bands at 13 k-points): 27 s on 4 vCPUs (Intel Xeon Platinum 8259CL).", "Together these used 14 vCPU-minutes."]}}